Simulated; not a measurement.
{"formula": "CoAl2S4", "space_group": "Fd-3m", "property": "band gap and magnetic moments under pressure", "method": {"name": "r²SCAN, from cells of slightly less and more volume with the shape and atoms relaxed, at 0 K", "program": "dft", "known_error": "In our tests of r²SCAN on nine mostly stiff crystals without moments, the gap's dE/d ln V was on average 1.0 eV from the measured one and its dE/dP 7 meV per GPa, though a soft crystal's error per GPa can be many times that, and those tests say nothing of a magnet's slopes."}, "notes": ["The remaining notes are on the crystal's structure and ground state.", "r²SCAN can choose the wrong magnetic order, or give one to a crystal that really has none."], "caution": "The crystal's structure or ground state is in some doubt; see the notes after the results.", "structure": {"origin_choice": 2, "cell": {"a": 9.968}, "sites": [["Co", "8a", 0.125, 0.125, 0.125], ["Al", "16d", 0.5, 0.5, 0.5], ["S", "32e", 0.2582, 0.2582, 0.2582]], "relaxed_in": "r²SCAN", "starting_structure": "a guess, made by putting other elements into another crystal's structure, and relaxing or resizing it with learned potentials"}, "values": {"gap_slope_with_pressure_meV_per_GPa": -29.8, "gap_slope_with_log_volume_eV": 2.79, "least_direct_gap_slope_with_log_volume_eV": 2.66, "log_moment_slope_with_log_volume": 0.18, "hydrostatic_bulk_modulus_GPa": 93.3}, "ground_state": {"method": "r²SCAN", "program": "dft", "energy_above_hull_meV_per_atom": 0, "band_gap_eV": 1.21, "magnetic_order": "antiferromagnetic"}, "notes_on_the_results": {"notes": ["With 2% less and more volume (steps of 0.02 in ln V), and the shape and atoms relaxed, in the same magnetic order, the pressure changes by +1.94 and −1.79 GPa, which is a bulk modulus of 93.3 GPa.", "The r²SCAN gap changes by −58 meV when squeezed and by +54 meV when stretched, so dE/d ln V is 2.79 eV and dE/dP is −29.8 meV per GPa.", "The least direct gap changes by −55 meV when squeezed and by +51 meV when stretched, so its dE/d ln V is 2.66 eV and its dE/dP is −28.5 meV per GPa.", "The integral of the spin density's size, which is 0.41 μB per atom, changes by −0.38% when squeezed and by +0.34% when stretched, so d ln m/d ln V is 0.18.", "The remaining notes are on the crystal's structure and ground state.", "Without a U, the gap in r²SCAN of a compound with moments on an open d shell can be several times too narrow."]}, "run_times": {"this_property": ["r²SCAN relaxation in a fixed cell, 6 runs (28 atoms, 96 k-points, spin-polarised): from 18 s (1 step) to 34 s (3 steps) on 16 vCPUs (AMD EPYC), summing to 2.6 min.", "r²SCAN single point with band energies, 3 runs (28 atoms, 96 k-points, bands at 33 k-points, spin-polarised): 23 to 25 s each on 16 vCPUs (AMD EPYC), summing to 72 s.", "Together these used 62 vCPU-minutes."]}}